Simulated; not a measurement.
{"fragment": "BOC(CF3)(CHC(CF3)(O))", "formula": "BC5HO2F6", "face": "Cu(111)", "about": "Part of a network of reactions for the thermal atomic layer deposition of Cu on itself. The slab was cut from the crystal at rev-vdW-DF2's lattice (a = 3.608 Å), and is 6.2 Å thick, with its lowest 50% of atoms held. In rev-vdW-DF2's tests of this slab with Cl, CO and an adatom, a finer k-mesh than the energies' moved an energy of adsorption by up to 0.02 eV (1.4%), a wider cell (where the site was the same) by 0.03 eV (2.2%), and more held layers by 0.04 eV (3.0%), where the percentages are of those energies' mean size.", "method": "Plane-wave PAW DFT. rev-vdW-DF2 made the structures and vibrations, from starts that learned potentials proposed, and r²SCAN+rVV10, optB88-vdW and RPBE are single points on those structures. optB88-vdW is close kin to rev-vdW-DF2, so their agreement shows little, and RPBE has no dispersion, so it binds large fragments too weakly. A star marks what is adsorbed. Each fragment is alone in its cell on a clean face, where a film that grows is crowded and rough. Energies are electronic, with no zero-point energy unless they say so. The slab is Cu100, with its lowest 50 atoms held, in a cell of 1.41 nm² by 25 Å, with a dipole correction. Its k-mesh is 2×2 shifted for structures and 3×3 shifted for energies, which are extrapolated from a Gaussian smearing of 0.2 eV. Each energy had a search for lower electronic states. rev-vdW-DF2's also tested for a magnet, and the other methods have spin only where it found one. Free molecules and solids were relaxed in rev-vdW-DF2 too, in cells and meshes of their own, and each method has one cutoff for them and the slab. Atoms count as bonded within 1.22 times the sum of their covalent radii plus 0.1 Å, and hollows of different stacking aren't told apart. Wavenumbers are with the slab held still, so by the reduced mass the stretch of a bond to one of its atoms is too low, by up to about half where that atom is much the lighter.", "search": "The learned potential PET-MAD relaxed 112 starts, which were made by docking it at random sites. It then tried 96 changes to the lowest. Another learned potential relaxed 144 more starts. DFT relaxed 4 of the proposed structures.", "known_errors": ["Against 9 binding energies of H, O and small molecules on Ru, Rh and Ir, derived from measurements, the mean absolute error was 0.33 eV (29% of the mean size) in rev-vdW-DF2, 0.49 (43%) in r²SCAN+rVV10, 0.33 (29%) in optB88-vdW and 0.29 (25%) in RPBE. In rev-vdW-DF2, all of them were too strong. RPBE's error is mostly that of NH₃ and two alkanes, which it binds too weakly or not at all. In rev-vdW-DF2, 7 differences between them of over 0.2 eV (0.61 on average) were 25% off, and 100% had the right sign. So rev-vdW-DF2 missed our pass mark (0.2 eV and 25%, with differences under 50% off and 85% right in sign). Trends between faces are barely tested. No measured case had a halogen, a precursor or a large ligand, or was on Mo or a compound.", "A random 75 early fragments were searched again, about three times as hard and from another seed. In rev-vdW-DF2 that found a state over 0.1 eV lower (3% of a mean formation energy) in 6 of them, by at most 0.8 eV. The larger ones among them had had about 50 to 65 starts on PET-MAD, where later ones have 112."], "first_starts_that_became_something_else_on_PET-MAD": {"cyclo[BC(CF3)(CHC(CF3)(O))O]*": 55, "cyclo[BC(CF3)(O)CHC(CF3)O]*": 2, "cyclo[BOC(CF3)CHC(CF3)O]*": 2}, "formation_energy_eV": {"reaction": "BH3(g) + 2 H2O(g) + 5 CH4(g) + 6 HF(g) → BOC(CF3)(CHC(CF3)(O))* + 16 H2(g)", "rev-vdW-DF2": 8.54, "r²SCAN+rVV10": 9.06, "optB88-vdW": 8.25, "RPBE": 11.31, "range": "3.06 eV, 33% of their mean size (0.81 eV without RPBE)", "signs": "agree"}, "in_rev-vdW-DF2": {"bonded": "B to 3 Cu; O to 1 Cu", "bonds_to_the_slab_Å": {"B1–Cu(s)": [2.02, 2.03, 2.06], "O7–Cu(s)": [2.12]}, "own_bonds_Å": {"B1–O2": 1.35, "O2–C3": 1.34, "C3–C4": 1.36, "C4–C6": 1.43, "C6–O7": 1.25, "C6–C8": 1.55, "C8–F9": 1.35, "C8–F10": 1.36, "C8–F11": 1.34, "C3–C12": 1.52, "C12–F13": 1.36, "C12–F14": 1.35, "C12–F15": 1.35}, "bader_charge_e": -0.33, "bader_charges_e": {"B1": 0.77, "O2": -1.36, "C3": 0.6, "C4": 0.01, "C6": 0.9, "O7": -1.1, "C8": 1.73, "F9": -0.62, "F10": -0.63, "F11": -0.64, "C12": 1.77, "F13": -0.61, "F14": -0.61, "F15": -0.63}, "work_function_eV": {"clean": 5.04, "with_it": 4.97}, "d_band_centre_of_the_bonded_atoms_when_clean_eV": -2.45, "largest_move_of_a_slab_atom_Å": 0.14, "wavenumbers_cm-1": "16 22 30 34 37 53 72 88 120 142 178 216 231 253 285 304 313 323 358 413 433 479 500 543 557 626 649 698 708 781 835 866 1025 1052 1075 1077 1122 1130 1194 1211 1264 1360 1479 1582 3123", "poses_and_their_eV_above_it_on_the_structures_mesh": [["B to 3 Cu; O to 1 Cu", 0.0], ["B to 3 Cu; C to 1 Cu (×2); O to 1 Cu", 0.28], ["B to 3 Cu; C to 1 Cu (×2); O to 1 Cu", 0.3]], "structure_Å": "B1 0.00 0.00 1.41; O2 0.13 0.04 2.76; C3 -0.61 0.39 3.82; C4 -1.94 0.17 4.01; H5 -2.37 0.60 4.91; C6 -2.79 -0.64 3.20; O7 -2.42 -1.37 2.25; C8 -4.29 -0.62 3.57; F9 -4.47 -0.72 4.91; F10 -4.86 0.56 3.18; F11 -4.96 -1.62 2.99; C12 0.25 1.12 4.84; F13 0.77 2.25 4.30; F14 1.29 0.34 5.22; F15 -0.45 1.46 5.94; Cu(s) 0.06 -1.46 0.01; Cu(s) -1.25 0.80 0.02; Cu(s) 1.31 0.78 0.03; Cu(s) -2.53 -1.44 0.14"}, "run_times": ["a search for a fragment's poses with the learned potential PET-MAD (115 atoms): 1,562 s on 16 vCPUs (Intel Xeon).", "relaxations with a learned potential, and not DFT (115 atoms): 32 s on one shared H100.", "rev-vdW-DF2 relaxation of a slab, 5 runs (100 to 115 atoms): 52 to 1,457 s each on 16 vCPUs (AMD EPYC, Intel Xeon).", "rev-vdW-DF2 single point on a slab, with a search for lower electronic states, 3 runs (100 to 115 atoms): 39 to 812 s each on 16 vCPUs (AMD EPYC, Intel Xeon).", "r²SCAN+rVV10 single point on a slab, with a search for lower electronic states, 2 runs (100 to 115 atoms): 264 to 369 s each on 16 vCPUs (AMD EPYC).", "optB88-vdW single point on a slab, with a search for lower electronic states, 2 runs (100 to 115 atoms): 102 to 194 s each on 16 vCPUs (AMD EPYC, Intel Xeon).", "RPBE single point on a slab, with a search for lower electronic states, 2 runs (100 to 115 atoms): 118 to 304 s each on 16 vCPUs (Intel Xeon).", "rev-vdW-DF2 force constants of an adsorbate by finite differences in the DFT code, 3 runs (115 atoms): 1,247 to 2,096 s each on 16 vCPUs (AMD EPYC, Intel Xeon)."]}